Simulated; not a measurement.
{"property": "formation energy and charge levels of a defect in a 2D semiconductor or insulator", "host": "monolayer PtSe₂ (1T)", "formula": "PtSe2", "defect": "an interstitial of Pt inside the layer", "symbol": "Pt_i", "series": ["Interstitials in monolayer PtSe₂, with what is put in changing", "Monolayers with Pt as an interstitial, with the host changing"], "method": "Plane-wave PAW DFT in our DFT code, on a free-standing monolayer that repeats only in its plane, with no symmetry and no vibrations. r²SCAN+rVV10 made 102 rough relaxations in a cell of 36 sites at one k-point, from different sites, remade bonds, random moves and net spins, and from the lowest neutral shapes among 120 relaxations in the learned potential PET-MAD and in another. r²SCAN+rVV10 relaxed the lowest few at each charge in the main cell of 75 sites at Γ, and HSE06, which has no dispersion here, relaxed the lowest few of those, and each charge's shape at the next. r²SCAN+rVV10 also tried HSE06's lowest. rev-vdW-DF2 relaxed only r²SCAN+rVV10's lowest, or failing that HSE06's. Each of these three functionals has its own lattice, which is held. Forces were brought under 0.025 eV/Å. The charges from −2 to +2 were tried. The screened hybrid is a single point on HSE06's structure. It is r²SCAN with a share of exact exchange that follows the sheet's calculated screening, from 6% at short range to 100% at long range. Spin–orbit coupling is only in the values that name it, which are single points with any moment along the normal. Each listed charge's lowest state in the main cell was tested by our DFT code's search for lower electronic states. A charged cell is corrected to a lone defect by our own form of the dielectric-slab correction (after Komsa and others, Phys. Rev. X 4, 031044), with r²SCAN+rVV10's static polarisabilities and the far atoms' potentials.", "lab_check_and_known_error": "This kind missed its lab check for levels, sites and ionisation energies, and passed it for the type of doping. The levels were measured by tunnelling in Mo and W dichalcogenides on substrates, while these sheets are free, and are themselves uncertain by 0.1 to 0.35 eV. With spin–orbit shifts added, HSE06's one-electron levels missed 21 measured depths by 0.30 eV on average (14% of the gap, against a mark of 10%), mostly by being shallower, and ordered 87% of clearly different pairs rightly. Its charge transition levels missed 12 by 0.29 eV (15%), the screened hybrid's by 0.27 (14%), and both ordered only 55% rightly. HSE06 had the measured type of doping in 24 of 26 cases, and the site, shape or spin in 10 of 14, some of them measured on thicker crystals, and two hosts' ionisation energies missed by 3% on average. Before doubtful measurements were set aside those were 25 of 29, 10 of 15 and, for three hosts, 6%. No formation energy was checked against a measurement. In r²SCAN+rVV10, and mostly in Mo and W dichalcogenides, a cell about twice as large moved formation energies and levels by 0.02 eV on average (under 1% of the mean energy or gap), though a shallow carrier's can move by 0.2. In that functional VASP repeated 49 formation energies to 0.02 eV on average (0.7% of their mean size), and 99 levels to under 0.01 eV (0.3% of the gap). In 59 cases from across this kind, a search with three times the starts found an HSE06 state that was over 0.1 eV lower (4% of a typical gap) at 10 of 195 charges, by up to 0.85 eV, though at none in a Mo or W dichalcogenide.", "definitions": "A defect counts as named while its guests stay near their sites and no other atom leaves its own by most of a bond. Other defects of the same atoms, such as swaps, weren't searched in full. Charge transition levels are thermodynamic, between the lowest shapes and spins found at each charge, and include the weakly screened energy of charging a sheet in vacuum. Of the band gaps, only the screened hybrid's and G₀W₀'s have that energy too, so a level just beyond another method's edge (a negative depth) can be inside a free sheet's gap. The screened hybrid's depths can be a few tenths of an eV too large, as its gap is mostly wider than G₀W₀'s and lacks spin–orbit coupling. A substrate or a dielectric would narrow the gap, and make donors and acceptors shallower. A carrier spreads over the cell if its mean weight on the outer half of the atoms is over 60% of that on all. A charge that is only such a carrier isn't counted, and a method that doesn't hold a charge has no value for its levels. A defect that is positive at mid-gap acts as a donor, and one that is negative as an acceptor, while a neutral one may still be a deep trap. There two charges are given where a level lies within 0.1 eV, and a neutral defect's spread carrier counts as given up. The screening length is 2π times the in-plane polarisability. One-electron levels are Kohn–Sham eigenvalues above that method's valence band, aligned by the far atoms with no charge correction. They're among the ten bands on either side of the last filled one, less those that spread over the cell. Without spin or spin–orbit coupling each holds two electrons. HSE06's solid reservoirs have r²SCAN+rVV10's cells, which are scaled to its own minimum unless they hold layers, chains or molecules. In a limit that is rich in one of the host's elements, the monolayer sets the other's, and no further compound is considered. A method in which the monolayer is unstable against its elements has no such limits. Heights count from the bent sheet, and nearest atoms are in Å from the defect's middle, with z along the normal. Moments are Hirshfeld's. A small v is a vacancy.", "notes": ["HSE06 suits metals poorly, so its formation energies that rest on metallic Pt are less sure, though the levels don't rest on that. In HSE06, r²SCAN+rVV10 and rev-vdW-DF2 that metal has a cohesion of about 4.9, 6.1 and 5.9 eV an atom.", "In HSE06 and r²SCAN+rVV10 neutral Pt_i is metastable, since the same atoms are lower as another defect, which is described at the end. No barrier between them was calculated, and no other neutral value is of that form.", "Pt_i(-1) is counted, in r²SCAN+rVV10 and the runs that start from it, with a net spin of 1 μB.", "Pt_i(-1) has another spin within 0.05 eV in HSE06, so its spin is undecided.", "In HSE06 the level to the charge +2 lies well inside the valence band, and isn't listed.", "In HSE06 the level to the charge -2 lies well inside the conduction band, and isn't listed."], "host_values": {"lattice_constants_Å": {"HSE06": [3.692], "r²SCAN+rVV10": [3.684], "rev-vdW-DF2": [3.719]}, "bonds_in_HSE06_Å": {"Pt–Se": [2.5]}, "band_gap_eV": {"HSE06": 1.98, "screened hybrid": 2.47, "r²SCAN+rVV10": 1.57, "rev-vdW-DF2": 1.3, "r²SCAN+rVV10 with spin–orbit coupling": 1.4, "G₀W₀ from r²SCAN, on HSE06's structure": 2.35}, "valence_band_from_the_vacuum_eV": {"HSE06": -6.13, "screened hybrid": -6.44, "r²SCAN+rVV10": -5.95, "rev-vdW-DF2": -5.86, "r²SCAN+rVV10 with spin–orbit coupling": -5.75}, "static_screening_length_in_r²SCAN+rVV10_Å": 45.9, "formation_energy_eV_per_formula_unit": {"HSE06": -1.55, "r²SCAN+rVV10": -1.06, "rev-vdW-DF2": -0.88}}, "formation_energy_when_neutral_eV": {"caution": "Some of these results are doubtful; see the notes after them.", "from fcc Pt": {"HSE06": 2.76, "r²SCAN+rVV10": 2.94, "rev-vdW-DF2": 2.74}, "Pt-rich": {"HSE06": 2.76, "r²SCAN+rVV10": 2.94, "rev-vdW-DF2": 2.74}, "Se-rich": {"HSE06": 4.31, "r²SCAN+rVV10": 4.0, "rev-vdW-DF2": 3.62}, "notes_on_the_results": {"caution": ["At the charge 0 the same atoms were 0.5 eV lower as another defect, in HSE06, which isn't counted."]}}, "energy_released_as_the_free_neutral_atom_joins_the_sheet_eV": {"HSE06": 2.09, "r²SCAN+rVV10": 3.17, "rev-vdW-DF2": 3.16}, "charge_with_the_Fermi_level_at_mid_gap": {"HSE06": "0", "screened hybrid": "0", "r²SCAN+rVV10": "0", "rev-vdW-DF2": "0"}, "charges_stable_within_the_gap": {"HSE06": [1, 0, -1], "screened hybrid": [1, 0, -1]}, "charge_transition_levels": [{"transition": "(+1/0)", "caution": "Some of these results are doubtful; see the notes after them.", "from_the_vacuum_eV": {"HSE06": -5.76, "screened hybrid": -5.73, "r²SCAN+rVV10": -5.7, "rev-vdW-DF2": -5.74, "r²SCAN+rVV10 with spin–orbit coupling": -5.67}, "above_the_valence_band_eV": {"HSE06": 0.37, "screened hybrid": 0.71, "r²SCAN+rVV10": 0.25, "rev-vdW-DF2": 0.12, "r²SCAN+rVV10 with spin–orbit coupling": 0.08}, "below_the_conduction_band_eV": {"HSE06": 1.61, "screened hybrid": 1.76, "r²SCAN+rVV10": 1.32, "rev-vdW-DF2": 1.18, "r²SCAN+rVV10 with spin–orbit coupling": 1.31}, "notes_on_the_results": {"caution": ["At the charge +1 the same atoms were 0.2 eV lower as another defect, in r²SCAN+rVV10's rough search, which isn't counted. At the charge 0 the same atoms were 0.5 eV lower as another defect, in HSE06, which isn't counted."]}}, {"transition": "(0/-1)", "caution": "Some of these results are doubtful; see the notes after them.", "from_the_vacuum_eV": {"HSE06": -4.56, "screened hybrid": -4.64, "r²SCAN+rVV10": -4.67, "rev-vdW-DF2": -4.72, "r²SCAN+rVV10 with spin–orbit coupling": -4.66}, "above_the_valence_band_eV": {"HSE06": 1.57, "screened hybrid": 1.8, "r²SCAN+rVV10": 1.28, "rev-vdW-DF2": 1.14, "r²SCAN+rVV10 with spin–orbit coupling": 1.09}, "below_the_conduction_band_eV": {"HSE06": 0.41, "screened hybrid": 0.67, "r²SCAN+rVV10": 0.29, "rev-vdW-DF2": 0.17, "r²SCAN+rVV10 with spin–orbit coupling": 0.3}, "notes_on_the_results": {"caution": ["At the charge -1, r²SCAN+rVV10 has another shape or spin than HSE06, and rev-vdW-DF2 starts from that. At the charge 0 the same atoms were 0.5 eV lower as another defect, in HSE06, which isn't counted. At the charge -1 the same atoms were 0.3 eV lower as another defect, in HSE06, which isn't counted."]}}], "agreement_of_the_methods": "HSE06, r²SCAN+rVV10 and rev-vdW-DF2 agree on the sign of the formation energy from the elements, and span 0.20 eV, or 7% of the largest. HSE06, screened hybrid, r²SCAN+rVV10 and rev-vdW-DF2 agree on its charge at mid-gap. From the vacuum, the 4 functionals' (+1/0) levels span 0.06 eV, or 3% of HSE06's gap. From the vacuum, the 4 functionals' (0/-1) levels span 0.16 eV, or 8% of HSE06's gap.", "states": [{"charge": 1, "method": "HSE06", "net_spin_μB": 1, "structure": "One Pt lies 1.27 Å along the normal and 0.32 Å sideways from a site of Pt, with 3 Se at 2.38 (×2) and 2.41 Å and 1 Pt at 2.64 Å. From it, that site's other neighbours are 3 Se at 3.19 and 3.85 (×2) Å. One Pt lies 1.28 Å along the normal and 0.33 Å sideways from a site of Pt, with 3 Se at 2.38 (×2) and 2.41 Å and 1 Pt at 2.64 Å.", "largest_moments_μB": ["Pt 0.34", "Pt 0.34", "Se 0.07", "Se 0.07"], "Bader_charges_e": ["Pt +0.09", "Pt +0.09"], "one_electron_levels_in_the_gap_eV": {"HSE06": ["1.09: up, empty, 53% on Se, 47% on Pt", "1.33: up, empty, 54% on Se, 46% on Pt", "1.00: down, empty, 65% on Pt, 35% on Se", "1.23: down, empty, 54% on Se, 46% on Pt", "1.40: down, empty, 53% on Se, 47% on Pt"], "r²SCAN+rVV10 with spin–orbit coupling": ["0.42: empty", "0.48: empty", "0.58: empty", "0.80: empty", "0.84: empty"]}, "charge_correction_eV": 0.74, "nearest_atoms": ["Pt -0.28 -0.16 -1.28", "Pt 0.28 0.16 1.28", "Se 2.03 -1.44 1.53", "Se -0.23 2.47 1.53", "Se -2.03 1.44 -1.53", "Se 0.23 -2.47 -1.53", "Se 1.80 1.04 -1.38", "Se -1.80 -1.04 1.38", "Pt 3.60 -0.08 0.05", "Pt -3.60 0.08 -0.05", "Pt -1.73 -3.16 -0.05", "Pt 1.73 3.16 0.05", "Se 3.59 2.08 1.34", "Se -3.59 -2.08 -1.34", "Pt -1.94 3.35 0.00", "Pt 1.93 -3.35 0.00"], "next_states_found": [{"higher_by_eV": {"HSE06": 0.26}, "net_spin_μB": 3, "structure": "One Pt lies 1.36 Å along the normal from a site of Pt, with 3 Se at 2.42 Å and 1 Pt at 2.65 Å. From it, that site's other neighbours are 3 Se at 3.47 and 3.79 (×2) Å. One Pt lies 1.27 Å along the normal and 0.30 Å sideways from a site of Pt, with 3 Se at 2.38 (×2) and 2.41 Å and 1 Pt at 2.65 Å."}]}, {"charge": 0, "method": "HSE06", "net_spin_μB": 0, "structure": "One Pt lies 1.37 Å along the normal and 0.34 Å sideways from a site of Pt, with 3 Se at 2.37 (×2) and 2.40 Å and 1 Pt at 2.83 Å. From it, that site's other neighbours are 3 Se at 3.26 and 3.94 (×2) Å. One Pt lies 1.37 Å along the normal and 0.34 Å sideways from a site of Pt, with 3 Se at 2.37 (×2) and 2.40 Å and 1 Pt at 2.83 Å.", "Bader_charges_e": ["Pt +0.01", "Pt +0.01"], "one_electron_levels_in_the_gap_eV": {"HSE06": ["0.32: filled, 76% on Se, 24% on Pt", "0.44: filled, 59% on Pt, 41% on Se", "1.46: empty, 52% on Se, 48% on Pt", "1.68: empty, 52% on Se, 48% on Pt"], "r²SCAN+rVV10 with spin–orbit coupling": ["0.18 (×2): filled", "0.43 (×2): filled", "0.78 (×2): empty", "1.08 (×2): empty"]}, "nearest_atoms": ["Pt -0.29 -0.17 -1.37", "Pt 0.29 0.17 1.37", "Se 2.03 -1.44 1.55", "Se -2.03 1.43 -1.55", "Se -0.23 2.47 1.55", "Se 0.23 -2.47 -1.55", "Se 1.79 1.03 -1.39", "Se -1.79 -1.03 1.39", "Pt 3.58 -0.09 0.06", "Pt -3.58 0.09 -0.06", "Pt -1.72 -3.15 -0.06", "Pt 1.72 3.15 0.06", "Se -3.58 -2.07 -1.34", "Se 3.58 2.07 1.34", "Pt -1.93 3.34 0.00", "Pt 1.93 -3.34 0.00"], "next_states_found": [{"higher_by_eV": {"HSE06": 0.09}, "net_spin_μB": 0, "structure": "One Pt lies 1.42 Å along the normal and 0.31 Å sideways from a site of Pt, with 3 Se at 2.35, 2.38 and 2.41 Å and 1 Pt at 2.86 Å. From it, that site's other neighbours are 3 Se at 3.61, 3.71 and 3.99 Å. One Pt lies 1.42 Å along the normal and 0.31 Å sideways from a site of Pt, with 3 Se at 2.35, 2.38 and 2.41 Å and 1 Pt at 2.86 Å. The sheet bends by 0.2 Å across the cell."}, {"higher_by_eV": {"HSE06": 0.15}, "net_spin_μB": 2, "structure": "One Pt lies 1.31 Å along the normal and 0.25 Å sideways from a site of Pt, with 3 Se at 2.39 (×2) and 2.43 Å and 1 Pt at 2.67 Å. From it, that site's other neighbours are 3 Se at 3.32 and 3.84 (×2) Å. One Pt lies 1.30 Å along the normal and 0.25 Å sideways from a site of Pt, with 3 Se at 2.39 (×2) and 2.43 Å and 1 Pt at 2.67 Å."}]}, {"charge": -1, "method": "HSE06", "net_spin_μB": 3, "structure": "One Pt lies 1.30 Å along the normal and 0.24 Å sideways from a site of Pt, with 3 Se at 2.39 (×2) and 2.45 Å and 1 Pt at 2.66 Å. From it, that site's other neighbours are 3 Se at 3.32 and 3.82 (×2) Å. One Pt lies 1.31 Å along the normal and 0.24 Å sideways from a site of Pt, with 3 Se at 2.39 (×2) and 2.45 Å and 1 Pt at 2.66 Å.", "largest_moments_μB": ["Pt 0.81", "Pt 0.81", "Se 0.26", "Se 0.26", "Se 0.08", "Se 0.08", "Se 0.08"], "Bader_charges_e": ["Pt +0.01", "Pt +0.01"], "one_electron_levels_in_the_gap_eV": {"HSE06": ["0.04: up, filled, 66% on Se, 34% on Pt", "0.19: up, filled, 57% on Se, 43% on Pt", "0.48: up, filled, 69% on Se, 31% on Pt", "0.56: up, filled, 58% on Se, 42% on Pt", "0.93: up, filled, 58% on Se, 42% on Pt", "0.14: down, filled, 62% on Se, 38% on Pt", "0.57: down, filled, 67% on Se, 33% on Pt", "1.74: down, empty, 69% on Pt, 31% on Se", "1.83: down, empty, 54% on Se, 46% on Pt", "1.93: down, empty, 51% on Se, 48% on Pt"], "r²SCAN+rVV10 with spin–orbit coupling": ["0.15 (×2): filled", "0.38 (×2): filled", "0.59: filled", "0.67: filled", "0.71: filled", "1.05: empty", "1.09: empty", "1.29: empty"]}, "charge_correction_eV": 0.76, "nearest_atoms": ["Pt -0.21 -0.12 -1.31", "Pt 0.21 0.12 1.31", "Se -0.14 2.48 1.50", "Se 2.07 -1.36 1.50", "Se 0.14 -2.48 -1.50", "Se -2.08 1.36 -1.50", "Se -1.92 -1.11 1.36", "Se 1.92 1.11 -1.36", "Pt 3.66 -0.05 0.04", "Pt 1.78 3.20 0.04", "Pt -1.78 -3.20 -0.04", "Pt -3.66 0.05 -0.04", "Pt -1.91 3.31 0.00", "Pt 1.91 -3.31 0.00"], "next_states_found": [{"higher_by_eV": {"HSE06": 0.02}, "net_spin_μB": 1, "structure": "One Pt lies 1.44 Å along the normal and 0.27 Å sideways from a site of Pt, with 3 Se at 2.37 (×2) and 2.41 Å and 1 Pt at 2.92 Å. From it, that site's other neighbours are 3 Se at 3.39 and 3.96 (×2) Å. One Pt lies 1.43 Å along the normal and 0.27 Å sideways from a site of Pt, with 3 Se at 2.37 (×2) and 2.41 Å and 1 Pt at 2.92 Å."}, {"higher_by_eV": {"HSE06": 0.06}, "net_spin_μB": 1, "structure": "One Pt lies 1.33 Å along the normal and 0.21 Å sideways from a site of Pt, with 3 Se at 2.38 (×2) and 2.46 Å and 1 Pt at 2.68 Å. From it, that site's other neighbours are 3 Se at 3.40 and 3.82 (×2) Å. One Pt lies 1.31 Å along the normal and 0.20 Å sideways from a site of Pt, with 3 Se at 2.40 (×2) and 2.44 Å and 1 Pt at 2.68 Å."}]}], "lowest_neutral_shapes_of_the_search": [{"method": "r²SCAN+rVV10, roughly, in the small cell", "above_the_lowest_eV": 0.0, "net_spin_μB": 0, "structure": "One Pt lies 1.35 Å along the normal and 0.33 Å sideways from a site of Pt, with 3 Se at 2.37 (×2) and 2.39 Å and 1 Pt at 2.77 Å. From it, that site's other neighbours are 3 Se at 3.30, 3.90 and 3.94 Å. One Pt lies 1.33 Å along the normal and 0.34 Å sideways from a site of Pt, with 3 Se at 2.36 (×2) and 2.39 Å and 1 Pt at 2.77 Å."}, {"method": "r²SCAN+rVV10, roughly, in the small cell", "above_the_lowest_eV": 0.13, "net_spin_μB": 0, "structure": "One Pt lies 1.41 Å along the normal and 0.26 Å sideways from a site of Pt, with 3 Se at 2.35 (×2) and 2.39 Å and 1 Pt at 2.84 Å. From it, that site's other neighbours are 3 Se at 3.68, 3.70 and 3.96 Å. One Pt lies 1.41 Å along the normal and 0.26 Å sideways from a site of Pt, with 3 Se at 2.35 (×2) and 2.39 Å and 1 Pt at 2.84 Å."}, {"method": "r²SCAN+rVV10, roughly, in the small cell", "above_the_lowest_eV": 0.5, "net_spin_μB": 0, "structure": "One Pt lies 1.26 Å along the normal and 0.69 Å sideways from a site of Pt, with 4 Se at 2.37 (×2), 2.43 and 2.63 Å and 1 Pt at 2.92 Å. From it, that site's other neighbours are 2 Se at 4.13 Å. One Pt lies 1.25 Å along the normal and 0.68 Å sideways from a site of Pt, with 4 Se at 2.38 (×2), 2.43 and 2.62 Å and 1 Pt at 2.92 Å. The sheet bends by 0.2 Å across the cell."}], "the_same_neutral_atoms_as_another_defect": {"lower_by_eV": {"HSE06": 0.53, "r²SCAN+rVV10": 0.71}, "method": "HSE06", "net_spin_μB": 0, "structure": "One Se lies 2.24 Å outwards from a site of Se, with 1 Pt at 2.22 Å. From it, that site's other neighbours are 3 Pt at 4.15 Å. One Pt lies on a site of Se, with 1 Se at 2.22 Å and 3 Pt at 2.54 Å."}, "run_times": ["r²SCAN+rVV10 single point in our DFT code (36 atoms): 16 s on 4 vCPUs (AMD EPYC).", "r²SCAN+rVV10 rough relaxations of the search, up to eight in turn, in our DFT code, 23 runs (37 atoms): 45 to 1,352 s each on 4 vCPUs (AMD EPYC, AMD EPYC 9755, Intel Xeon).", "relaxations with a learned potential, and not DFT (37 atoms): 15 s on one shared H100.", "relaxations with the learned potential PET-MAD, and not DFT (37 atoms): 68 s on 16 vCPUs (Intel Xeon).", "r²SCAN+rVV10 single point in our DFT code, 7 runs (75 to 76 atoms): 33 to 261 s each on 16 vCPUs (AMD EPYC, AMD EPYC 9755, Intel Xeon, Intel Xeon 6975P-C).", "r²SCAN+rVV10 relaxation in our DFT code, 18 runs (76 atoms): 68 to 262 s each on 16 vCPUs (AMD EPYC, Intel Xeon 6975P-C).", "HSE06 single point in our DFT code (75 atoms): 15 s on one H200.", "HSE06 relaxation in our DFT code, 22 runs (76 atoms): 14 to 35 s each on one H100.", "r²SCAN+rVV10 search for a lower electronic state in our DFT code, 9 runs (76 atoms): 254 to 787 s each on 16 vCPUs (AMD EPYC, Intel Xeon, Intel Xeon 6975P-C).", "HSE06 search for a lower electronic state in our DFT code, 8 runs (76 atoms): 26 to 77 s each on one H100.", "screened hybrid single point in our DFT code (75 atoms): 23 s on one H200.", "screened hybrid single point with a search for a lower electronic state in our DFT code, 5 runs (76 atoms): 69 to 107 s each on one H100.", "rev-vdW-DF2 single point in our DFT code (75 atoms): 21 s on 16 vCPUs (AMD EPYC).", "rev-vdW-DF2 relaxation with a search for a lower electronic state in our DFT code, 5 runs (76 atoms): 67 to 170 s each on 16 vCPUs (AMD EPYC, AMD EPYC 9755, Intel Xeon, Intel Xeon 6975P-C).", "r²SCAN+rVV10 spin–orbit single point in our DFT code (75 atoms): 12 s on one H100.", "r²SCAN+rVV10 spin–orbit single point with a search for a lower electronic state in our DFT code, 5 runs (76 atoms): 19 to 35 s each on one H100."]}